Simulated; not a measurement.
{"formula": "BiSc3Te2", "space_group": "I4/mmm", "property": "plasma frequency and Fermi velocity", "method": {"name": "r²SCAN+rVV10", "program": "The DFT code and BoltzTraP2 26.3.1", "known_error": "In our tests on 28 metals, its plasma frequencies missed the measured ones by 13% in the median and were mostly too high, most of all in the magnets Fe and FeSn, at 1.7 and 2.6 times the measured."}, "notes": ["BoltzTraP2 interpolated the bands from 918 irreducible k-points. The sums over the Fermi surface are at 300 K, without spin–orbit coupling. The plasma frequency is Drude's, unscreened. All electrons are taken to have one mean free path λ, which isn't calculated. Correlations that make electrons heavier are left out."], "structure": {"cell": {"a": 4.175, "c": 17.689}, "sites": [["Bi", "2a", 0, 0, 0], ["Sc", "2b", 0, 0, 0.5], ["Sc", "4e", 0, 0, 0.1669], ["Te", "4e", 0, 0, 0.3329]], "relaxed_in": "r²SCAN+rVV10", "starting_structure": "a calculated one from the Alexandria database"}, "values": {"plasma_frequency_eV": 4.34, "rms_fermi_velocity_1e5_m_per_s": 5.48, "resistivity_times_mean_free_path_1e-16_ohm_m2": 15.0, "lowest_plasma_frequency_eV": 4.33, "highest_plasma_frequency_eV": 4.35, "resistivity_times_mean_free_path_along_best_axis_1e-16_ohm_m2": 14.9, "resistivity_times_mean_free_path_along_worst_axis_1e-16_ohm_m2": 15.1}, "ground_state": {"method": "r²SCAN+rVV10", "program": "dft", "energy_above_hull_meV_per_atom": 52, "magnetic_order": "none"}, "notes_on_the_results": {"notes": ["The plasma frequency is 4.33 eV in the ab plane and 4.35 along c, with a root mean square of 4.34. On their own k-mesh, these sums have 0.61 states per eV and atom at the Fermi level.", "The resistivity times λ is 14.9 × 10⁻¹⁶ Ω m² in the ab plane and 15.1 along c, with a harmonic mean of 15.0."]}, "run_times": {"this_property": ["r²SCAN+rVV10 single point with band energies (6 atoms, 400 k-points, bands at 60 k-points): 11 s on 4 vCPUs (AMD EPYC).", "r²SCAN+rVV10 single point with band energies, 6 runs (6 atoms, 400 k-points): from 6 s (bands at 157 k-points) to 16 s (bands at 918 k-points) on 16 vCPUs (AMD EPYC), summing to 67 s.", "BoltzTraP2, band interpolation and Boltzmann transport, 4 runs (6 atoms, 7 bands): from 5 s (60 irreducible k-points) to 9 s (918 irreducible k-points) on 4 vCPUs (Intel Xeon), summing to 24 s.", "Together these used 20 vCPU-minutes."]}}